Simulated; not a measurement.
{"stack_from_the_bottom_up": "Mo(110) | about 10 Å of melt-quenched W2N | Mo(110)", "subject": "The electrical resistance and the adhesion of a thin melt-quenched film between two conductors, as at the floor of a via in a chip's wiring.", "series": ["Conductors on both sides of about 10 Å of melt-quenched W2N (what changes is the conductor)", "Liners between two crystals of Mo(110) (what changes is the liner, which is one sheet, a film of about 1 nm, or a few such films)"], "method": {"structure": "Plane-wave PAW r²SCAN in our DFT code, at 0 K, with a smooth cutoff centred on 510 eV and no spin–orbit coupling. The slab has 186 atoms and 84 Å², with vacuum beyond it and a dipole correction. Its crystals share one plane lattice, at which each bulk was relaxed along the normal. Each lead's outer planes keep that bulk's spacing, and the upper ones move as one block. The rest was relaxed with 10 k-points in the plane and 0.2 eV of Gaussian smearing, without spin.", "search": "The film's atoms were placed at random and heated to 5000 K between frozen leads, at a chosen density, on the learned potential PET-MAD-XS. It was cooled at once or within up to 7 ps (with every mass set to 40 u), and then briefly warmed to 700 K with the leads and its thickness free. Of 45 such quenches, PET-MAD picked the lowest that kept both leads whole and were nowhere much ordered, or else the least ordered. r²SCAN relaxed 3, which can order one further, and its lowest is given. So they're small samples of a very fast quench, chosen against order, and neither the film's lowest form nor a deposited film.", "resistance": "Landauer transmission at zero bias between two semi-infinite perfect crystals, from plane-wave PAW DFT in our DFT code, in r²SCAN, PBEsol and LAK (the meta-GGA of Lebeda, Aschebrock and Kümmel), all on one structure. The junction's potential comes from a slab of 306 atoms, with about 15 Å or more of each crystal, k-points that span 38 Å or more, a Gaussian smearing of 0.1 eV and no search for lower electronic states. Each crystal's potential comes from a bulk run of its own. The plane waves fade out smoothly around 510 eV in r²SCAN, 480 eV in PBEsol and 570 eV in LAK. The conductance per area, G, is averaged over the electrons' energies at 300 K, with the atoms at rest, and is summed over 62 inequivalent k-points in r²SCAN, on a fixed mesh of 12×10. With G₁ and G₂ the perfect crystals' ballistic conductances, the specific resistance is 1/G − (1/G₁ + 1/G₂)/2, a formula that takes the arriving electrons' directions to be randomised. 1 fΩ m² is 10⁻¹⁵ Ω m².", "adhesion": "The stack is parted at the weakest rigid cut that was found, which may run through the film, along one of its faces or just inside a lead. The rigid work of separation leaves each half's atoms as they were. The potentials ranked 66 partings, and r²SCAN their best. The relaxed work is the same cut's, and is lowered by any energy that the quenched film frees by rearranging, so that cut or another may relax to much less. The whole film is also parted rigidly from each lead, which strips off any of its light atoms that have bonded to that lead, and can leave one with no neighbour. Each half keeps the stack's plane lattice, and for the relaxed work was shaken and relaxed by r²SCAN, with no search for reconstructions. The energies are single points with 22 k-points and 0.15 eV of smearing, extrapolated to none, each with a search for lower electronic states, which tries other magnetic orders in r²SCAN only. PBEsol and RPBE use r²SCAN's structures, scaled evenly to their own mean volume of the two leads."}, "checks_and_errors": {"resistance": "This method missed its lab check. On sharp joins of 27 pairs of elemental metals, the main method differed from the resistances measured in cold, mostly sputtered multilayers by a factor of 1.8 on average, with 16 too high, and several off by over threefold. A magnet counted by a quarter of the sum of its two spins' resistances. Without the 4 pairs that mix most in those samples the mean factor was 1.6. Where two pairs' measurements differ by over 75%, it ordered them rightly 83% of the time. Through a layer of h-BN it was many orders of magnitude under the one measurement, whose transferred sheet may not have been in clean contact. We found no usable measurement for a conducting liner, a residue or a compound's join. As a second code, SIESTA with TBtrans repeated 88 of our smaller junctions in PBEsol, on the same structures and by the same formula. Of those, 53 had a liner or residue, and 81 were drawn at random. It gave no result on 2 more. It hadn't finished 2 more. Our DFT code's whole resistance differed from SIESTA's by a median 1.9%, and by at most 17%.", "adhesion": "Works of adhesion missed our lab check, on 12 similar pairs, nearly all with Cu. Clean cells at 0 K differed from the measurements, most of which were made hot, by 99% of their size on average (10 too high).", "our_tests_of_these_stacks": "In 12 stacks without a quenched film, longer leads with refined k-points moved the resistance by under 4%, but by 9% through graphene, and in eight denser k-points moved the work by under 1%. The other samples show how much the arrangement matters. No wider repeat or slower quench was tried.", "limits": "Each sample is one small periodic patch, whose atoms are at rest. Semilocal functionals can make an oxide or a nitride conduct too well."}, "layers_in_r²SCAN": {"lower Mo": {"crystal": "bcc", "surface_cells": 12, "principal_strains_in_the_plane_percent": [0.0, 0.0], "strain_along_the_normal_percent": 0.0}, "W2N": {"atoms": {"W": 44, "N": 22}, "atoms_per_nm2": 78.4, "range_of_their_heights_A": 10.02}, "upper Mo": {"crystal": "bcc", "surface_cells": 12, "principal_strains_in_the_plane_percent": [0.0, 0.0], "strain_along_the_normal_percent": 0.0, "least_angle_between_its_closest_rows_and_those_of_the_crystal_below_deg": 0}}, "resistance": {"by_method": {"r²SCAN": {"specific_resistance_fOhm_m2": 3.1, "conductance_per_fOhm_m2": 0.2522, "perfect_crystal's_ballistic_conductance_per_fOhm_m2": 1.16, "percent_of_channels_reflected": 78.2, "change_in_the_resistance_on_every_other_k_point_percent": -1.0}, "PBEsol": {"specific_resistance_fOhm_m2": 2.97, "conductance_per_fOhm_m2": 0.2626, "perfect_crystal's_ballistic_conductance_per_fOhm_m2": 1.2, "percent_of_channels_reflected": 78.1, "change_in_the_resistance_on_every_other_k_point_percent": -0.9}, "LAK": {"specific_resistance_fOhm_m2": 3.26, "conductance_per_fOhm_m2": 0.2406, "perfect_crystal's_ballistic_conductance_per_fOhm_m2": 1.12, "percent_of_channels_reflected": 78.4, "change_in_the_resistance_on_every_other_k_point_percent": -0.7}}, "range_across_methods_as_percent_of_their_mean": 9.3, "what_it_adds_to_a_via_of_10_by_10_nm_in_r²SCAN_ohm": 31.0}, "adhesion": {"the weakest cut": {"rigid_work_of_separation_J_m2": {"r²SCAN": 5.06, "PBEsol": 5.29, "RPBE": 4.17}, "relaxed_work_of_separation_J_m2": {"r²SCAN": 3.84, "PBEsol": 4.22, "RPBE": 3.11}, "where": "The cut leaves 1 N of the film below it and 44 W + 21 N above.", "work_functions_of_the_relaxed_faces_in_r²SCAN_eV": {"lower half": 4.66, "upper half": 4.83}}, "lower Mo | W2N": {"rigid_work_of_parting_the_whole_film_from_that_lead_J_m2": {"r²SCAN": 5.16, "PBEsol": 5.39, "RPBE": 4.26}}, "W2N | upper Mo": {"rigid_work_of_parting_the_whole_film_from_that_lead_J_m2": {"r²SCAN": 5.69, "PBEsol": 5.89, "RPBE": 4.81}}}, "other_samples": [{"r²SCAN_energy_over_the_given_form_J_m2": 0.198, "r²SCAN_specific_resistance_fOhm_m2": 2.95, "r²SCAN_rigid_work_of_separation_J_m2": 4.59, "r²SCAN_relaxed_work_of_separation_J_m2": 3.12, "notes": ["The film is disordered, apart from any layering.", "The cut leaves 2 N of the film below it and 44 W + 20 N above.", "As the halves relaxed, 20 of the film's 66 atoms moved by over 0.5 Å, and the furthest went 1.6 Å."]}, {"r²SCAN_energy_over_the_given_form_J_m2": 0.422, "r²SCAN_specific_resistance_fOhm_m2": 3.25, "r²SCAN_rigid_work_of_separation_J_m2": 5.5, "r²SCAN_relaxed_work_of_separation_J_m2": 3.53, "notes": ["The film is disordered, apart from any layering.", "The cut leaves 33 W + 17 N of the film below it and 11 W + 5 N above.", "As the halves relaxed, 8 of the film's 66 atoms moved by over 0.5 Å, and the furthest went 1.3 Å."]}], "with_copper_for_comparison": {"Cu(111) | about 10 Å of melt-quenched W2N | Cu(111)": {"specific_resistance_fOhm_m2": {"r²SCAN": 2.57, "PBEsol": 2.42, "LAK": 2.72}, "rigid_work_of_separation_J_m2": {"r²SCAN": 3.1, "PBEsol": 3.23, "RPBE": 2.22}, "notes": ["The cut leaves the film whole, and tears 14 Cu from the lower lead (whose planes have 14)."]}}, "bonds_and_charges_in_r²SCAN": {"W2N": {"its_atoms": {"N": {"atoms": 22, "mean_bader_charge_e": -1.53}, "W": {"atoms": 44, "mean_bader_charge_e": 0.6}}, "their_neighbours": {"N-N": {"shortest_A": 2.56}, "N-Mo": {"shortest_A": 1.96, "within_2.59_A": {"for_each_atom": 1.2, "mean_A": 2.17}}, "N-W": {"shortest_A": 1.94, "within_2.59_A": {"for_each_atom": 4.0, "mean_A": 2.11}}, "W-N": {"shortest_A": 1.94, "within_2.59_A": {"for_each_atom": 2.0, "mean_A": 2.11}}, "W-Mo": {"shortest_A": 2.61, "within_3.48_A": {"for_each_atom": 1.5, "mean_A": 3.02}}, "W-W": {"shortest_A": 2.55, "within_3.48_A": {"for_each_atom": 9.5, "mean_A": 2.93}}}, "the_leads'_atoms_that_it_touches_beyond_that_range": {"Mo": {"atoms": 24, "mean_bader_charge_e": 0.28}}}, "the leads' deeper relaxed planes": {"lower Mo": {"Mo": {"atoms": 24, "mean_bader_charge_e": 0.02}}, "upper Mo": {"Mo": {"atoms": 24, "mean_bader_charge_e": 0.02}}}, "net_bader_charge_e_per_nm2": {"lower Mo": 5.0, "W2N": -8.7, "upper Mo": 3.7}}, "notes": ["The film is disordered, apart from any layering: in its most ordered slice of 16 heavy atoms, the strongest Bragg peak off the normal has 0.81 of a lattice's amplitude, against 0.70 for random places.", "Of its 22 N atoms, the lower lead bonds to 7 and the upper to 5. So its formula is only what was put in, and its own metal has less N to itself than in bulk W2N.", "As the halves relaxed, 1 of the film's 66 atoms moved by over 0.5 Å, and the furthest went 0.5 Å."], "structure": {"about": "The relaxed slab. Its first 24 atoms and its next 24 are perfect crystal, which the lower and the upper lead continue.", "cell_A": [[8.9117, 0.0, 0.0], [-4.4559, 9.4523, 0.0], [0.0, 0.0, 44.0]], "atoms_A": [["Mo", 4.456, 3.151, 8.728], ["Mo", 6.684, 1.575, 8.728], ["Mo", 0.0, 0.0, 8.728], ["Mo", -2.228, 7.877, 8.728], ["Mo", 0.0, 6.302, 8.728], ["Mo", 2.228, 4.726, 8.728], ["Mo", 2.228, 1.575, 8.728], ["Mo", 4.456, 0.0, 8.728], ["Mo", 2.228, 7.877, 8.728], ["Mo", 4.456, 6.302, 8.728], ["Mo", -2.228, 4.726, 8.728], ["Mo", 0.0, 3.151, 8.728], ["Mo", 4.456, 1.575, 6.5], ["Mo", 6.684, 0.0, 6.5], ["Mo", 4.456, 7.877, 6.5], ["Mo", -2.228, 6.302, 6.5], ["Mo", 0.0, 4.726, 6.5], ["Mo", 2.228, 3.151, 6.5], ["Mo", 2.228, 0.0, 6.5], ["Mo", 0.0, 7.877, 6.5], ["Mo", 2.228, 6.302, 6.5], ["Mo", 4.456, 4.726, 6.5], ["Mo", 6.684, 3.151, 6.5], ["Mo", 0.0, 1.575, 6.5], ["Mo", -1.297, 5.234, 34.442], ["Mo", 5.387, 6.809, 34.442], ["Mo", 3.159, 8.385, 34.442], ["Mo", 5.387, 0.508, 34.442], ["Mo", 3.159, 2.083, 34.442], ["Mo", 0.931, 3.659, 34.442], ["Mo", 0.931, 6.809, 34.442], ["Mo", -1.297, 8.385, 34.442], ["Mo", 0.931, 0.508, 34.442], ["Mo", 7.615, 2.083, 34.442], ["Mo", 5.387, 3.659, 34.442], ["Mo", 3.159, 5.234, 34.442], ["Mo", -1.297, 3.659, 36.67], ["Mo", 5.387, 5.234, 36.67], ["Mo", 3.159, 6.809, 36.67], ["Mo", 0.931, 8.385, 36.67], ["Mo", 3.159, 0.508, 36.67], ["Mo", 0.931, 2.083, 36.67], ["Mo", 0.931, 5.234, 36.67], ["Mo", -1.297, 6.809, 36.67], ["Mo", -3.525, 8.385, 36.67], ["Mo", 7.615, 0.508, 36.67], ["Mo", 5.387, 2.083, 36.67], ["Mo", 3.159, 3.659, 36.67], ["Mo", 4.408, 7.866, 15.289], ["Mo", -2.11, 6.27, 15.672], ["Mo", 0.027, 4.704, 15.39], ["Mo", 2.212, 3.086, 15.465], ["Mo", 4.517, 1.616, 15.528], ["Mo", 2.21, 9.349, 15.49], ["Mo", 2.072, 6.32, 15.261], ["Mo", 4.5, 4.714, 15.58], ["Mo", 6.802, 3.148, 15.353], ["Mo", -0.03, 1.518, 15.413], ["Mo", -2.164, 9.373, 15.433], ["Mo", -0.08, 7.905, 15.327], ["Mo", 4.482, 6.287, 13.195], ["Mo", -2.231, 4.738, 13.233], ["Mo", 0.034, 3.146, 13.166], ["Mo", 2.246, 1.581, 13.201], ["Mo", 4.469, 0.019, 13.181], ["Mo", 2.207, 7.897, 13.131], ["Mo", 2.255, 4.718, 13.193], ["Mo", 4.457, 3.152, 13.225], ["Mo", 6.681, 1.591, 13.23], ["Mo", -0.002, 0.005, 13.171], ["Mo", -2.252, 7.873, 13.182], ["Mo", -0.055, 6.302, 13.136], ["Mo", 4.46, 4.715, 10.968], ["Mo", 6.685, 3.149, 10.966], ["Mo", -0.005, 1.577, 10.964], ["Mo", 2.228, 0.0, 10.961], ["Mo", -0.011, 7.878, 10.948], ["Mo", 2.235, 6.292, 10.96], ["Mo", 2.234, 3.141, 10.953], ["Mo", 4.459, 1.572, 10.964], ["Mo", 6.683, -0.003, 10.935], ["Mo", 4.455, 7.876, 10.946], ["Mo", -2.238, 6.293, 10.952], ["Mo", 0.005, 4.722, 10.962], ["Mo", 3.254, 0.501, 27.777], ["Mo", 0.993, 2.12, 27.69], ["Mo", -1.392, 3.696, 27.867], ["Mo", 5.274, 5.242, 27.917], ["Mo", 3.241, 6.843, 27.694], ["Mo", 0.964, 8.278, 27.57], ["Mo", 5.433, 2.052, 27.802], ["Mo", 3.21, 3.639, 27.715], ["Mo", 1.06, 5.192, 27.539], ["Mo", -1.3, 6.727, 27.738], ["Mo", -3.382, 8.497, 27.724], ["Mo", 7.656, 0.584, 27.844], ["Mo", -1.254, 8.372, 29.951], ["Mo", 0.963, 0.504, 30.001], ["Mo", 7.632, 2.088, 30.022], ["Mo", 5.357, 3.64, 30.054], ["Mo", 3.11, 5.228, 29.988], ["Mo", 0.955, 6.8, 29.91], ["Mo", 5.404, 0.476, 29.992], ["Mo", 3.165, 2.08, 29.978], ["Mo", 0.932, 3.66, 29.931], ["Mo", -1.285, 5.259, 29.992], ["Mo", 5.385, 6.83, 30.008], ["Mo", 3.173, 8.383, 29.96], ["Mo", -1.288, 6.818, 32.211], ["Mo", -3.524, 8.392, 32.205], ["Mo", 7.617, 0.5, 32.225], ["Mo", 5.381, 2.079, 32.225], ["Mo", 3.136, 3.655, 32.209], ["Mo", 0.927, 5.244, 32.208], ["Mo", 0.94, 8.385, 32.198], ["Mo", 3.164, 0.508, 32.218], ["Mo", 0.939, 2.087, 32.211], ["Mo", -1.287, 3.662, 32.223], ["Mo", 5.385, 5.237, 32.216], ["Mo", 3.154, 6.807, 32.201], ["N", 1.196, 4.068, 21.99], ["W", 0.254, 5.898, 22.487], ["W", -0.167, 0.486, 21.047], ["W", 5.43, 4.955, 23.015], ["W", 1.098, 0.734, 23.911], ["N", -3.127, 8.303, 16.838], ["W", 3.985, 5.909, 20.156], ["W", -2.916, 7.752, 20.192], ["N", -3.232, 8.777, 25.636], ["W", -0.011, 9.264, 17.78], ["W", 5.536, 3.651, 25.66], ["N", 6.938, 3.754, 24.074], ["W", 0.259, 6.411, 17.63], ["N", 2.923, 4.087, 19.68], ["W", 2.965, 0.758, 20.528], ["N", -1.67, 9.131, 23.61], ["N", 1.52, 1.282, 21.882], ["N", 4.116, 7.864, 20.895], ["W", 1.471, 7.256, 24.508], ["W", 1.176, 5.53, 19.867], ["W", 5.517, 2.244, 23.357], ["W", 1.701, 0.763, 18.006], ["W", 7.286, 0.344, 23.204], ["W", 3.332, 2.022, 25.509], ["N", -1.192, 5.078, 17.253], ["N", 1.428, 7.931, 16.881], ["W", 2.701, 4.913, 17.741], ["W", -1.043, 5.575, 24.653], ["W", 4.864, 6.94, 17.865], ["W", 5.496, 6.686, 25.541], ["N", 5.408, 2.99, 16.964], ["W", 0.183, 8.963, 22.892], ["W", 5.554, 0.574, 25.525], ["N", 2.155, 2.869, 17.49], ["W", -1.865, 5.385, 20.695], ["N", -0.258, 4.164, 19.724], ["W", 5.881, 4.595, 18.238], ["W", 3.961, 2.52, 18.403], ["N", 0.04, 3.549, 26.523], ["N", -2.159, 5.207, 26.483], ["W", 6.8, 1.527, 17.635], ["W", 3.69, 8.874, 25.562], ["N", -1.612, 8.822, 19.008], ["N", 4.244, 1.467, 21.998], ["W", 2.322, 8.3, 18.719], ["W", -0.207, 7.775, 20.231], ["W", 3.333, 5.001, 25.201], ["W", 2.154, 7.648, 21.497], ["N", -0.09, 1.376, 17.422], ["W", 0.148, 3.374, 17.827], ["W", 2.732, 2.715, 22.786], ["W", 7.794, 2.12, 25.434], ["W", -1.978, 7.261, 22.836], ["W", 4.324, 7.551, 22.908], ["W", 7.388, 2.689, 20.088], ["W", 1.244, 2.804, 20.411], ["W", 5.717, 0.679, 20.614], ["W", 2.84, 5.288, 22.661], ["N", 0.093, 6.805, 26.02], ["W", -1.189, 8.444, 25.447], ["N", 3.309, 6.928, 25.613], ["W", 4.725, 3.426, 20.793], ["W", -0.461, 3.126, 22.896], ["N", 3.582, 6.308, 16.507], ["W", 1.268, 3.493, 25.013], ["N", 7.414, 0.647, 19.434]]}, "run_times": ["r²SCAN relaxation of a bulk crystal, in our DFT code (1 atoms): 5 s on 8 vCPUs (AMD EPYC).", "r²SCAN relaxation of the bulk crystals on their common plane lattice, in our DFT code (1 atoms): 9 s on 8 vCPUs (AMD EPYC).", "melting and quenching of the film with the learned potentials PET-MAD-XS and PET-MAD (186 atoms): 1,483 s on 16 vCPUs (AMD EPYC).", "r²SCAN relaxation of the stack, in our DFT code, 3 runs (186 atoms): 88 to 158 s each on one H200.", "r²SCAN single point, in our DFT code, 23 runs (60 to 186 atoms): 39 to 165 s each on one H200.", "search for the weakest rigid cut with the learned potentials PET-MAD-XS and PET-MAD, 3 runs (186 atoms): 126 to 167 s each on 16 vCPUs (AMD EPYC, Intel Xeon).", "r²SCAN relaxation of one of the parted halves, in our DFT code (61 atoms): 224 s on 16 vCPUs (AMD EPYC).", "PBEsol relaxation of a bulk crystal, in our DFT code (1 atoms): 5 s on 8 vCPUs (AMD EPYC).", "PBEsol single point, in our DFT code, 9 runs (60 to 186 atoms): 20 to 65 s each on one H200.", "RPBE relaxation of a bulk crystal, in our DFT code (1 atoms): 5 s on 8 vCPUs (AMD EPYC).", "RPBE single point, in our DFT code, 9 runs (60 to 186 atoms): 22 to 67 s each on one H200.", "r²SCAN relaxation of one of the parted halves, in our DFT code, 5 runs (62 to 125 atoms): 11 to 56 s each on one H200.", "r²SCAN single point, in our DFT code, in which at least one calculation stopped for want of memory, 4 runs: 484 to 736 s each on 16 vCPUs (AMD EPYC).", "r²SCAN transmission in our DFT code, 3 runs (306 atoms): 171 to 196 s each on one H200.", "PBEsol transmission in our DFT code (306 atoms): 154 s on one H200.", "LAK transmission in our DFT code (306 atoms): 183 s on one H200."]}